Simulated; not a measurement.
{"formula": "KMn2SnBr8", "space_group": "P-3", "property": "magnetic ground state among collinear orders", "method": {"name": "r²SCAN+U+rVV10 (U = 1.7 eV on Mn)", "program": "dft", "known_error": "On oxides and halides with a U in our tests, it told rightly whether a magnet has a net moment or is an antiferromagnet in 158 of 184, missed measured ordered moments by 0.3 μB on average, and gave an order to 10 of 11 that really have none. Its competing phases and elements may have used any of our builds. Put on one zero, their energies agreed within 0.13 meV per atom in nine of ten, but about one magnetic run in fifty ended in another state."}, "notes": ["The moments are spins alone, and a site's is that within a sphere whose radius is about 0.4 of its atom's shortest bond.", "A label such as Br2 counts that element's sites, in the structure's order.", "The values with spin–orbit coupling rest on a further run, with no atom moved and the spins started along c. All the others leave it out.", "In our tests on five chlorides and bromides, the gap in r²SCAN with a U was up to 1.5 eV too narrow."], "caution": "Some of these results are doubtful; see the notes after them.", "structure": {"cell": {"a": 6.777, "c": 9.622}, "sites": [["K", "1a", 0, 0, 0], ["Mn", "2d", "1/3", "2/3", 0.25], ["Sn", "1b", 0, 0, 0.5], ["Br", "2d", "1/3", "2/3", -0.0023], ["Br", "6g", 0.0264, 0.3393, 0.6738]], "relaxed_in": "r²SCAN+U+rVV10 (U = 1.7 eV on Mn)", "starting_structure": "a calculated one from the Alexandria database"}, "values": {"magnetic_order": "ferromagnetic", "kind_of_order_is_decided_in_this_method": true, "net_moment_μB_per_formula_unit": 9.0, "magnetisation_T": 0.27, "site_moments_μB": {"Mn": 4.33, "Sn": -0.2, "Br2": -0.05}, "with_spin_orbit": {"sizes_of_spin_moments_μB": {"Mn": 4.33, "Sn": 0.2}, "net_spin_moment_μB_per_formula_unit": 9.01}, "without_it_on_the_same_k_points": {"sizes_of_spin_moments_μB": {"Mn": 4.33, "Sn": 0.2}, "net_spin_moment_μB_per_formula_unit": 9.0}, "list_of_orders": [{"order": "parallel spins", "energy_meV_per_magnetic_atom": 0}, {"order": "spins opposed in half of the Mn–Mn pairs at 6.20 Å and none at 6.78 Å", "energy_meV_per_magnetic_atom": 2.3}, {"order": "spins opposed in 2/3 of the Mn–Mn pairs at 6.20 Å and 2/3 at 6.78 Å", "energy_meV_per_magnetic_atom": 38}, {"order": "spins opposed in half of the Mn–Mn pairs at 6.20 Å and 2/3 at 6.78 Å", "energy_meV_per_magnetic_atom": 38}, {"order": "spins opposed in all of the Mn–Mn pairs at 6.20 Å and none at 6.78 Å", "energy_meV_per_magnetic_atom": 57}]}, "ground_state": {"method": "r²SCAN+U+rVV10", "program": "dft", "energy_above_hull_meV_per_atom": 127}, "notes_on_the_results": {"notes": ["By their coarse meshes of k-points, the list's energies can be several meV off.", "This is the lowest state found from eight collinear starts. The list's distances and energies, per Mn, are from rougher runs with fewer k-points, on the structure relaxed from parallel spins. With the full k-points, and relaxed only where that promised a gain, the best other state lies 2.4 meV per Mn higher. The gap depends on the magnetic order: on the k-points of the final runs in r²SCAN+U+rVV10, an order with opposed spins at +2.4 meV per Mn has a gap about 0.3 eV wider than the given order's. The list leaves out further states, from +75 up.", "The electrons with a U may settle in several states, and this is the lowest that a search found in this cell."]}}